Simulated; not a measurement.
{"formula": "TiVB4", "space_group": "Immm", "property": "plasma frequency and Fermi velocity", "method": {"name": "r²SCAN", "program": "The DFT code and BoltzTraP2 26.3.1", "known_error": "In our tests on 28 metals, its plasma frequencies missed the measured ones by 13% in the median and were mostly too high, most of all in the magnets Fe and FeSn, at 1.7 and 2.6 times the measured."}, "notes": ["BoltzTraP2 interpolated the bands from 645 irreducible k-points. The sums over the Fermi surface are at 300 K, without spin–orbit coupling. The plasma frequency is Drude's, unscreened. All electrons are taken to have one mean free path λ, which isn't calculated. Correlations that make electrons heavier are left out."], "values": {"plasma_frequency_eV": 5.39, "rms_fermi_velocity_1e5_m_per_s": 5.55, "resistivity_times_mean_free_path_1e-16_ohm_m2": 9.76, "lowest_plasma_frequency_eV": 4.82, "highest_plasma_frequency_eV": 5.72, "resistivity_times_mean_free_path_along_best_axis_1e-16_ohm_m2": 8.75, "resistivity_times_mean_free_path_along_worst_axis_1e-16_ohm_m2": 11.3}, "structure": {"cell": {"a": 3.007, "b": 5.201, "c": 6.228}, "sites": [["Ti", "2a", 0, 0, 0], ["V", "2c", 0.5, 0.5, 0], ["B", "8l", 0, 0.3336, 0.2491]], "relaxed_in": "r²SCAN", "starting_structure": "a calculated one from the Open Quantum Materials Database"}, "ground_state": {"method": "r²SCAN", "program": "dft", "energy_above_hull_meV_per_atom": 6, "magnetic_order": "none"}, "notes_on_the_results": {"notes": ["The plasma frequency is 5.72 eV along c, 5.57 along b and 4.82 along a, with a root mean square of 5.39. On their own k-mesh, these sums have 0.29 states per eV and atom at the Fermi level.", "The resistivity times λ is 8.75 × 10⁻¹⁶ Ω m² along c, 9.55 along b and 11.3 along a, with a harmonic mean of 9.76."]}, "run_times": {"this_property": ["r²SCAN single point with band energies, 2 runs (6 atoms, 1,215 k-points): 12 s (bands at 268 k-points) and 16 s (bands at 320 k-points) on 4 vCPUs (AMD EPYC).", "r²SCAN single point with band energies (6 atoms, 1,215 k-points, bands at 645 k-points): 4 s on 16 vCPUs (AMD EPYC).", "BoltzTraP2, band interpolation and Boltzmann transport, 2 runs (6 atoms, 4 bands): 8 s (645 irreducible k-points) and 9 s (268 irreducible k-points) on 4 vCPUs (AMD EPYC).", "Together these used 4.1 vCPU-minutes."]}}